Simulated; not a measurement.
{"formula": "KIrIn3", "space_group": "Pm-3m", "property": "relaxed structure and formation energy", "method": {"name": "r²SCAN", "program": "dft", "known_error": "On alloys and other crystals with few anions or none in our tests, it missed measured formation enthalpies by 0.05 eV per atom and volumes by 1.5% on average. Its competing phases and elements may have used any of our builds. Put on one zero, their energies agreed within 0.13 meV per atom in nine of ten, but about one magnetic run in fifty ended in another state."}, "notes": ["A learned potential took the relaxation's first steps, and DFT finished it. No distortion of lower symmetry was looked for, except any that an order of spins or orbitals brings, so the crystal may be unstable against one.", "The values with spin–orbit coupling rest on a further run, with no atom moved. All the others leave it out.", "The hull is built from a list of measured and predicted phases of these elements, in the same method. Most of those were relaxed by a learned potential and then loosely by DFT, which in a few left the potential's cell as it was.", "In our tests the cohesive energies of 22 transition metals missed by 0.4 eV per atom on average, and a compound carries its elements' errors in proportion.", "The states at the Fermi level are averaged over about 0.1 eV.", "The formation energy is relative to bcc K, fcc Ir and tetragonal In.", "Our list of phases has no other structure of this formula, so none was compared."], "values": {"formation_energy_eV_per_atom": -0.268, "energy_above_hull_meV_per_atom": 0, "cohesive_energy_eV_per_atom": 3.3, "band_gap_eV": 0.0, "states_at_fermi_level_per_eV_per_atom": 0.6, "unenhanced_sommerfeld_coefficient_mJ_per_K2_per_mol_of_atoms": 1.42, "density_g_per_cm3": 6.78, "volume_Å3_per_atom": 28.22, "magnetic_order": "none", "formation_energy_with_spin_orbit_eV_per_atom": -0.274, "band_gap_with_spin_orbit_eV": 0.0, "states_at_fermi_level_with_spin_orbit_per_eV_per_atom": 0.5, "dimensions_of_bonding": 3, "is_polar": false, "nearest_neighbours_Å": {"Ir–In": 2.6, "K–In": 3.68}, "neighbours": {"K": "12 In at 3.68 Å [cuboctahedron]", "Ir": "6 In at 2.60 Å [octahedron]", "In": "2 Ir at 2.60 Å (180° apart), 4 K at 3.68 Å and 8 In at 3.68 Å"}, "lowest_mixture_of_other_formulas": [{"formula": "IrIn2", "space_group": "Fm-3m", "share_of_atoms": 0.6, "formation_energy_eV_per_atom": -0.282, "structure_is_from": "Alexandria"}, {"formula": "KIn", "space_group": "Cmce", "share_of_atoms": 0.4, "formation_energy_eV_per_atom": -0.24, "structure_is_by_analogy": true}], "energy_above_that_mixture_meV_per_atom": -3}, "structure": {"cell": {"a": 5.206}, "sites": [["K", "1a", 0, 0, 0], ["Ir", "1b", 0.5, 0.5, 0.5], ["In", "3c", 0, 0.5, 0.5]], "relaxed_in": "r²SCAN", "before_relaxation": {"source": "a calculated one from the Open Quantum Materials Database", "space_group": "Pm-3m", "cell": {"a": 5.262}, "sites": [["K", "1a", 0, 0, 0], ["Ir", "1b", 0.5, 0.5, 0.5], ["In", "3c", 0, 0.5, 0.5]]}}, "notes_on_the_results": {"notes": ["The relaxed crystal is itself among the listed phases, one from OQMD.", "Weak moments appear on a coarse mesh of k-points, but not on the finest."]}, "run_times": {"relaxation_and_ground_state": ["The learned potential PET-MAD, first guess at the structure, which DFT may not use (5 atoms): 11 s on 4 vCPUs (AMD EPYC).", "r²SCAN single point, 10 runs: from 6 s (5 atoms, 256 k-points, light settings) to 21 s (5 atoms, 256 k-points, spin-polarised, light settings) on 4 vCPUs (Intel Xeon), summing to 2.2 min.", "r²SCAN relaxation (5 atoms, 256 k-points, spin-polarised, 4 steps): 31 s on 4 vCPUs (Intel Xeon).", "r²SCAN single point with band energies (5 atoms, 500 k-points, bands at 78 k-points): 8 s on 4 vCPUs (Intel Xeon).", "r²SCAN single point with density of states (5 atoms, 128 k-points, 1,024-point k-mesh for the density of states): 7 s on 4 vCPUs (Intel Xeon).", "r²SCAN+SOC single point with density of states (5 atoms, 128 k-points, 1,024-point k-mesh for the density of states): 9 s on 16 vCPUs (Intel Xeon).", "Together these used 15 vCPU-minutes."]}}